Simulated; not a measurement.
{"formula": "CsNaThBr6", "space_group": "P-31c", "property": "orbital make-up of the electronic states", "method": {"name": "r²SCAN+rVV10, with Löwdin's projections of the states", "program": "our DFT code", "known_error": "In our tests on 61 crystals, our DFT code and VASP agreed within 0.05 eV on a centre and 1 point on a share nine times in ten, but another choice of orbitals often changes a share by 10 to 60% of itself, and typically moves a centre by 0.1 eV, or by 0.3 for an early metal's d and 0.7 for a metal's p."}, "notes": ["Our DFT code projects the states on free atoms' orbitals, made orthogonal by Löwdin's method, and our own script averages over energy, so counts and shares are approximate.", "A shell's centre is the mean energy of the middle 80% of its filled states, over all its element's atoms, and its marks are the means around their 10% and 90% points. Its count includes its share of the bonds, so a formally empty shell has one too.", "Energies are from the valence-band top, and states are counted down to −12 eV, or −17 for Cs 5p, Th 6d and Br 4p. A shell may have gaps between its marks, so its centre is a mean and needn't be a level. Weight in a distant band can pull a mark far out, and the centre too.", "The shares of the highest filled and the lowest empty state are means over any states that are degenerate with them. Those within 0.3 eV can differ, since a flatter band nearby can outweigh that state.", "In reality the 5f states of Th are much changed by spin–orbit coupling and by correlation, which are left out, so their figures are only a rough guide.", "The rest of the states lies in shells that aren't named, such as most elements' outer s, or in no orbital, as between the atoms. Most metals' empty p shells aren't projected on, so their neighbours' counts and shares take in part of that weight.", "The empty d shell of Cs isn't projected on, so the other atoms' shares take in part of that weight.", "The d shell of Th is wide enough to take in part of the neighbours' states, so its weight in the filled states can be too high.", "The f shell of Th is empty in the free atom, so its count is mixed in from other states, and its weight in the filled states depends much on the projection.", "r²SCAN puts the empty f levels of Th too low, so their share of the lowest empty states can be too high.", "These states are calculated without spin–orbit coupling, which would split Br 4p, Cs 5p, Th 5f and Th 6d.", "The remaining notes are on the crystal's structure and ground state.", "The gap of a halide in r²SCAN+rVV10 is typically 25 to 35% too narrow, by our tests.", "With spin–orbit coupling a gap in r²SCAN+rVV10 is usually too narrow, so it needn't be nearer the real one than the gap without."], "structure": {"cell": {"a": 7.54, "c": 15.136}, "sites": [["Cs", "2b", 0, 0, 0], ["Na", "2c", "1/3", "2/3", 0.25], ["Th", "2d", "2/3", "1/3", 0.25], ["Br", "12i", 0.0089, 0.3834, 0.6397]], "relaxed_in": "r²SCAN+rVV10", "starting_structure": "a calculated one from the Alexandria database"}, "values": {"filled_shells": {"Cs 5p": {"electrons_per_atom": 6.0, "centre_eV": -6.11, "lower_mark_eV": -6.1, "upper_mark_eV": -6.1}, "Th 6d": {"electrons_per_atom": 2.1, "centre_eV": null, "lower_mark_eV": null, "upper_mark_eV": -1.0}, "Th 5f": {"electrons_per_atom": 0.6, "centre_eV": -0.52, "lower_mark_eV": -1.0, "upper_mark_eV": -0.3}, "Br 4p": {"electrons_per_atom": 5.5, "centre_eV": -0.81, "lower_mark_eV": -1.8, "upper_mark_eV": -0.1}}, "shares_within_0.3_eV_of_the_valence_band_top_percent": {"Br 4p": 98, "Th 5f": 1, "the rest": 1}, "shares_within_0.3_eV_of_the_conduction_band_bottom_percent": {"Th 5f": 94, "Br 4p": 3, "Th 6d": 1, "the rest": 2}, "shares_of_the_highest_filled_state_percent": {"Br 4p": 99, "the rest": 1}, "shares_of_the_lowest_empty_state_percent": {"Th 5f": 98, "the rest": 1}}, "ground_state": {"method": "r²SCAN+rVV10", "program": "our DFT code", "energy_above_hull_meV_per_atom": 52, "magnetic_order": "none"}, "notes_on_the_results": {"notes": ["Part of Th 6d lies far down, among the s bands, which pull its lower mark down to −13.1 eV, and can pull its centre too, which comes out at −2.78 eV, so neither is given as a value.", "The highest energy at which Cs 5p holds most of the states is −6.04 eV, and the next band begins 4.00 eV above that."]}, "run_times": {"this_property": ["Our DFT code, r²SCAN+rVV10 single point with density of states (18 atoms, 48 k-points, 324-point k-mesh for the density of states): 49 s on 16 vCPUs (Intel Xeon)."]}}